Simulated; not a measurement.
{"formula": "VS2Br2", "space_group": "C2/m", "property": "effective masses", "method": {"name": "r²SCAN+rVV10 without spin–orbit coupling or phonons, as the bare bands' conductivity masses, averaged over each edge's carriers at 300 K", "program": "The DFT code and BoltzTraP2 26.3.1"}, "notes": ["The layers lie in the ab plane.", "A carrier's mass is the harmonic mean over directions.", "The distance to the next band is the least at one k-point, among the states within 0.1 eV of the edge.", "The moments are held in their order, which a real crystal may have lost at 300 K. Another order, even of nearly the same energy, can halve or double a heavy mass.", "The remaining notes are on the crystal's structure and ground state.", "Without a U, the gap in r²SCAN+rVV10 of a compound with moments on an open d shell can be several times too narrow.", "r²SCAN+rVV10 can choose the wrong magnetic order, or give one to a crystal that really has none."], "caution": "Some of these results are doubtful; see the notes after them.", "values": {"electron_mass_mₑ": 5.3, "electron_masses_by_direction_mₑ": {"along [10−1]": 3.1, "at 4° from [101]": 7.4, "along b": 8.6}, "electron_mass_within_layers_mₑ": 5.4, "electron_density_of_states_mass_mₑ": 6.5, "effective_density_of_conduction_states_at_300_K_per_cm3": 4.2e+20, "distance_to_the_next_conduction_band_of_its_spin_eV": 0.0, "hole_mass_mₑ": 4.9, "hole_masses_by_direction_mₑ": {"along b": 3.1, "at 9° from the normal to the bc plane": 4.4, "at 9° from c": 18}, "hole_mass_within_layers_mₑ": 3.7, "hole_density_of_states_mass_mₑ": 7.3, "effective_density_of_valence_states_at_300_K_per_cm3": 5e+20, "distance_to_the_next_valence_band_of_its_spin_eV": 0.0}, "structure": {"cell": {"a": 6.467, "b": 11.275, "c": 6.796, "beta": 110.41}, "sites": [["V", "4g", 0, 0.1334, 0], ["S", "4i", 0.1255, 0, 0.2979], ["S", "4i", 0.3084, 0, 0.1161], ["Br", "8j", 0.2328, 0.2072, 0.7654]], "relaxed_in": "r²SCAN+rVV10", "starting_structure": "a calculated one from the Alexandria database"}, "ground_state": {"method": "r²SCAN+rVV10", "program": "dft", "energy_above_hull_meV_per_atom": 27, "magnetic_order": "antiferromagnetic"}, "notes_on_the_results": {"notes": ["The gap of these bands, 1.42 eV, is well under HSE06's, 2.56, but HSE06 can overstate the gaps of such compounds, so either may be the nearer.", "The magnetic cell is twice as large as the crystal's primitive cell. That folds the bands, so the next band can be the same one, brought from another wavevector."], "on_the_method": {"known_error": "We have no test on magnets or on bands as narrow as its electrons' and holes', whose masses depend strongly on the functional, and whose real carriers often hop as small polarons."}}, "run_times": {"this_property": ["r²SCAN+rVV10 single point with band energies, 6 runs (20 atoms, 105 k-points, spin-polarised): from 14 s (bands at 5 k-points) to 2.4 min (bands at 320 k-points) on 16 vCPUs, summing to 7.1 min.", "BoltzTraP2, band interpolation and Boltzmann transport (20 atoms, 20 bands, 548 irreducible k-points): 33 s on 4 vCPUs (Intel Xeon).", "Together these used 1.9 vCPU-hours."]}}